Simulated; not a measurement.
{"compound": "Sn(C4H10Se)2Cl4", "formula": "C8H20Cl4Se2Sn", "g_per_mol": 534.7, "ligands_with_charges_guessed_from_their_bond_lengths": {"C4H10Se": "CC[Se]CC, bound by 1 Se", "Cl": "[Cl-], bound by 1 Cl"}, "crystal": "The start is a measured structure (at 120 K, Reid et al., 2007, doi:10.1039/b708809d; COD 7006079). As it's used here, it's in P2_1/c and is made of molecules, with 2 C8H20Cl4Se2Sn in a primitive cell.", "method": "Plane-wave PAW DFT in VASP 6.6.1, at 520 eV, without spin–orbit coupling. rev-vdW-DF2 relaxed the crystal, with its cell and in its starting symmetry unless a mode at Γ proved clearly unstable, and the free molecule. r²SCAN-D4, r²SCAN+rVV10 and, in all but the dearest crystals, PBE0-D4 are single points on those structures. The compound is taken to stay this crystal and to evaporate whole: melting, other crystal forms, the loss of a ligand and decomposition weren't calculated, so a value doesn't show that it can be sublimed. Each molecule is in a cube that keeps it over 9 Å from its images, with a dipole correction. The crystal's k-mesh is 3×2×2 for its energies, in a primitive cell of 7.1×10.3×11.5 Å. PBE0's exact exchange is cut off at 7 Å in both phases. No larger or smaller molecule was tried in the vapour. Every method shares rev-vdW-DF2's harmonic vibrations. The crystal has no thermal expansion or disorder, which overstates the entropy of sublimation and the pressure. The gas is ideal, with one conformer and any mirror image. Above its melting point the real pressure is the liquid's, which is lower. The vibrations come from finite differences, of 0.015 Å in the gas and 0.015 Å in the crystal, in a cell of 140 atoms at one k-point, with Phonopy and no dipole–dipole correction. Imaginary modes count as real, and none as under 8 cm⁻¹. By our own approximation, each group that can turn has a weak further spring, so that its entropy tends to a free rotor's and doesn't grow without limit.", "known_errors": ["In a check against measurements, rev-vdW-DF2 met our marks for enthalpies and temperatures, but missed our mark for changes between like compounds. They're mostly halides, carbonyls, cyclopentadienyls and β-diketonates, with no amide or alkoxide. Some vibrations, single points and gases' shapes were redone after its first scores.", "On 69 measured crystals the enthalpy's mean error was 13% in rev-vdW-DF2, 13% in r²SCAN-D4, 19% in r²SCAN+rVV10 and 11% in PBE0-D4, with biases of +8%, +3%, +17% and +3%. Part of that is the measurements', as two of one compound differ by 13% on average, in the 39 that have several. In rev-vdW-DF2 the change between 92 like pairs was off by 14 kJ/mol (81% of its mean size), with the right sign in 40 of the 53 changes of 10 kJ/mol or more.", "On 29, the kelvins at which a measured pressure is reached were off by 8%, 12%, 8% and 12%, in that order of methods, and the pressures by a mean 1.0, 1.6, 1.0 and 1.7 powers of ten. For the 16 metal-organics, hypothetical packings included, log10 of the calculated pressure over the measured one averaged +1.2, +1.9, +0.1 and +2.4, and 9 M(acac)3's entropies of sublimation were 12 to 20% too high, which r²SCAN+rVV10's high enthalpies offset.", "Hypothetical packings were off by 24% in 25 enthalpies and 15% in 6 temperatures, in rev-vdW-DF2. The worst temperature, ZrBr4's, was off by -44%.", "A second DFT program, our DFT code, repeated 44 early crystals' static energies on the same structures. It differed by a mean 1.5% in r²SCAN+rVV10, but was always lower in rev-vdW-DF2: by 4 to 7% for compounds with carbon, and by up to 18% for halides.", "In small crystals, 680 eV (six tested) or finer grids (five) moved the static energies by 0.6% at most. Another 3 Å on the least vacuum and the mesh's least repeat (eleven) moved them by up to 0.3%, or 2% in SbI3. A larger cell for the vibrations moved six crystals' entropies by up to 1.6%, and their lowest optical modes by up to 7%, but in 39 whose first cell had forces of over 0.04 eV/Å it moved the entropy by up to 6%, and in 17 of those a low mode by 10 to 58%. ", "For a random 30 early molecules of over 35 atoms, a longer search of the gas's shapes, from another seed, gained at most 0.6 kJ/mol (0.3% of the static energy). "], "spin": {"net_unpaired_electrons": "0", "about": "No other spin of the crystal's own molecule was calculated."}, "sublimation": [{"change": "Sn(C4H10Se)2Cl4, crystal → Sn(C4H10Se)2Cl4, gas", "static_energy_kJ_per_mol": {"rev-vdW-DF2": 161.9, "r²SCAN-D4": 144.5, "r²SCAN+rVV10": 162.1, "PBE0-D4": 143.8, "range": "18.3 kJ/mol, 12% of their mean size"}, "enthalpy_at_298_K_kJ_per_mol": {"rev-vdW-DF2": 157.7, "r²SCAN-D4": 140.3, "r²SCAN+rVV10": 157.9, "PBE0-D4": 139.6, "range": "18.3 kJ/mol, 12% of their mean size"}, "entropy_at_298_K_and_1_bar_J_per_mol_K": 266, "zero_point_change_kJ_per_mol": -3.9}], "vapour_pressure_over_the_crystal": {"°C": [25, 175, 225, 275], "log10_Pa": {"r²SCAN-D4": [-5.7, 2.5, 4.1, 5.4], "r²SCAN+rVV10": [-8.8, 0.4, 2.2], "PBE0-D4": [-5.6, 2.6, 4.2, 5.5]}, "K_at_which_it_is_133_Pa_(1_Torr)": {"rev-vdW-DF2": 494, "r²SCAN-D4": 438, "r²SCAN+rVV10": 495, "PBE0-D4": 436, "range": "59 K, 13% of their mean size"}}, "parts_of_the_first_static_energy_kJ_per_mol": {"parting_the_rigid_molecules_in_rev-vdW-DF2": 173.1, "their_relaxing_in_the_gas_in_rev-vdW-DF2": -11.2, "the_D4_term_of_r²SCAN-D4": 75.2, "the_D4_term_of_PBE0-D4": 131.1}, "in_rev-vdW-DF2": {"mean_bonds_Å": {"measured": {"Sn–Cl": 2.427, "Sn–Se": 2.704}, "relaxed_crystal": {"Sn–Cl": 2.477, "Sn–Se": 2.748}, "gas": {"Sn–Cl": 2.448, "Sn–Se": 2.787}}, "crystal": {"density_g_per_cm3": 2.137, "short_contacts_between_molecules_Å": {"Cl···H": 2.81, "Se···H": 2.94, "H···H": 2.32}, "lowest_optical_modes_at_Γ_cm-1": "16 34 40 46 55 57 63 65 70 70 72 74", "space_group": "P2_1/c", "hall_symbol": "-P 2ybc", "cell_Å_and_degrees": [7.062, 11.525, 10.294, 90.0, 97.311, 90.0], "fractional_sites": "Sn 0.5000 0.5000 0.0000; Se 0.2170 0.4835 0.7914; Cl 0.7202 0.5751 0.8498; Cl 0.6040 0.2996 0.9624; C 0.9363 0.3042 0.7251; C 0.2715 0.4441 0.5214; C 0.0751 0.3447 0.8404; C 0.3578 0.4079 0.6581; H 0.8505 0.2325 0.7575; H 0.8363 0.3735 0.6891; H 0.0088 0.2715 0.6439; H 0.3529 0.4032 0.4490; H 0.1215 0.4165 0.4989; H 0.2776 0.5389 0.5087; H 0.0023 0.3747 0.9224; H 0.1847 0.2802 0.8752; H 0.3510 0.3140 0.6757; H 0.5059 0.4373 0.6823"}, "gas": {"Sn(C4H10Se)2Cl4": {"search": "The learned potential OrbMol-v2 relaxed 72 shaken starts, with any groups turned, and no other isomer tried. DFT relaxed the shape that it has in the crystal's start, and the potential's lowest. The second ended lower, by 6.8 kJ/mol.", "ligand_atoms_at_bonding_distance": "Sn has 4 Cl and 2 Se", "dipole_D": 1.32, "symmetry_within_0.3_Å": {"symmetry_number": 1, "is_chiral": true}, "lowest_modes_cm-1": "17 33 41 51 66 73 78 85 93 98 99 109", "structure_Å": "Sn -0.020 -0.035 0.109; Se 1.190 -2.002 -1.454; Se -1.358 2.008 1.446; Cl -2.220 -0.590 -0.814; Cl 0.318 1.613 -1.681; Cl -0.332 -1.698 1.862; Cl 2.168 0.518 1.067; C 3.657 -1.834 -2.989; C -0.906 -3.001 -3.185; C -3.302 0.317 2.774; C 0.797 3.943 1.356; C 2.770 -0.984 -2.097; C 0.099 -1.866 -3.113; C -2.021 1.077 3.072; C 0.120 2.997 2.333; H 3.133 -2.181 -3.892; H 4.519 -1.233 -3.321; H 4.044 -2.715 -2.457; H -1.505 -2.897 -4.103; H -0.411 -3.983 -3.209; H -1.599 -2.972 -2.332; H -3.658 -0.165 3.698; H -3.136 -0.468 2.025; H -4.097 0.986 2.411; H 1.592 4.495 1.882; H 0.089 4.678 0.944; H 1.258 3.396 0.523; H 3.270 -0.668 -1.172; H 2.366 -0.091 -2.592; H 0.832 -1.901 -3.931; H -0.373 -0.875 -3.084; H -1.211 0.413 3.401; H -2.169 1.884 3.805; H -0.368 3.526 3.164; H 0.810 2.238 2.724"}}}, "run_times": ["r²SCAN single point on a molecule, to choose its spin, in VASP (35 atoms): 81 s on 16 vCPUs (AMD EPYC).", "rev-vdW-DF2 relaxation of a crystal and its cell in VASP (70 atoms): 290 s on 16 vCPUs (AMD EPYC).", "rev-vdW-DF2 force constants of a crystal by finite differences in VASP, 2 runs (140 atoms): 3,243 to 4,720 s each on 16 vCPUs (AMD EPYC).", "phonons and free energies from the force constants, in Phonopy (70 atoms): 4 s on 4 vCPUs (AMD EPYC).", "single points on a crystal, up to r²SCAN+rVV10, in VASP (70 atoms): 415 s on 16 vCPUs (AMD EPYC).", "single points on a crystal, up to PBE0, in VASP (70 atoms): 2,885 s on 16 vCPUs (AMD EPYC).", "rev-vdW-DF2 single point on a molecule in its crystal's shape, in VASP (35 atoms): 117 s on 16 vCPUs (Intel Xeon).", "a search of a molecule's shapes, with the learned potential OrbMol-v2 (35 atoms): 196 s on 8 vCPUs (AMD EPYC).", "rev-vdW-DF2 relaxation of a molecule in VASP, 2 runs (35 atoms): 685 to 701 s each on 16 vCPUs (AMD EPYC).", "rev-vdW-DF2 force constants of a molecule by finite differences in VASP, 5 runs (35 atoms): 1,852 to 3,029 s each on 16 vCPUs (AMD EPYC, Intel Xeon).", "single points on a molecule, up to r²SCAN+rVV10, in VASP (35 atoms): 273 s on 16 vCPUs (Intel Xeon).", "single points on a molecule, up to PBE0, in VASP (35 atoms): 685 s on 16 vCPUs (AMD EPYC)."]}